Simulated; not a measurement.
{"formula": "Ca3IrC4", "space_group": "C2/m", "property": "orbital make-up of the electronic states", "method": {"name": "r²SCAN, with Löwdin's projections of the states", "program": "our DFT code", "known_error": "In our tests on 61 crystals, our DFT code and VASP agreed within 0.05 eV on a centre and 1 point on a share nine times in ten, but another choice of orbitals often changes a share by 10 to 60% of itself, and typically moves a centre by 0.1 eV, or by 0.3 for an early metal's d and 0.7 for a metal's p."}, "notes": ["Our DFT code projects the states on free atoms' orbitals, made orthogonal by Löwdin's method, and our own script averages over energy, so counts and shares are approximate.", "A shell's centre is the mean energy of the middle 80% of its filled states, over all its element's atoms, and its marks are the means around their 10% and 90% points. Its count includes its share of the bonds, so a formally empty shell has one too.", "Energies are from the Fermi level, and states are counted down to −12 eV, or −17 for C 2p. A shell may have gaps between its marks, so its centre is a mean and needn't be a level. Weight in a distant band can pull a mark far out, and the centre too.", "Densities of states are of both spins, and are converged to about 5%, except beside narrow peaks and in dips. Those at the Fermi level are averaged over about 0.1 eV, so beside a steep edge they take in its tail.", "The rest of the states lies in shells that aren't named, such as most elements' outer s, or in no orbital, as between the atoms. Most metals' empty p shells aren't projected on, so their neighbours' counts and shares take in part of that weight.", "The empty d shell of Ca is projected on for the shares, and not for the counts.", "The d shell of Ca is wide enough to take in part of the neighbours' states, so its weight at the Fermi level can be too high.", "These states are calculated without spin–orbit coupling, which would split Ir 5d."], "structure": {"cell": {"a": 15.424, "b": 3.635, "c": 4.753, "beta": 104.25}, "sites": [["Ca", "2a", 0, 0, 0], ["Ca", "4i", 0.1687, 0, 0.7116], ["Ir", "2d", 0, 0.5, 0.5], ["C", "4i", 0.3383, 0, 0.827], ["C", "4i", 0.3988, 0, 0.6813]], "relaxed_in": "r²SCAN", "starting_structure": "a calculated one from the Alexandria database"}, "values": {"filled_shells": {"Ir 5d": {"electrons_per_atom": 8.2, "centre_eV": -2.8, "lower_mark_eV": -6.2, "upper_mark_eV": -1.7}, "C 2p": {"electrons_per_atom": 3.4, "centre_eV": -5.13, "lower_mark_eV": -10.2, "upper_mark_eV": -2.3}}, "states_at_the_fermi_level_per_eV_per_atom": 0.24, "mean_states_per_eV_per_atom_in_ranges_from_the_fermi_level": {"−1.5 to 0 eV": 0.12, "−0.3 to 0 eV": 0.25, "0 to 0.3 eV": 0.23, "0 to 1.5 eV": 0.28}, "shares_at_the_fermi_level_percent": {"C 2p": 38, "Ca 3d": 34, "Ir 5d": 12, "the rest": 16}, "states_at_the_fermi_level_per_eV_per_atom_of_its_element": {"Ca 3d": 0.22, "Ir 5d": 0.23, "C 2p": 0.18}}, "ground_state": {"method": "r²SCAN", "program": "our DFT code", "energy_above_hull_meV_per_atom": 32, "magnetic_order": "none"}, "notes_on_the_results": {"notes": ["Within 1.5 eV of the Fermi level the density of states, per eV and atom and averaged over about 0.1 eV, is highest (0.41) at the upper end of that range. Within 1.5 eV of the Fermi level it is lowest (0.010) at −0.70 eV."]}, "run_times": {"this_property": ["Our DFT code, r²SCAN single point with density of states, 2 runs (8 atoms, 800 k-points, 5,054-point k-mesh for the density of states): 29 to 77 s each on 16 vCPUs.", "Of these, the runs added for the analysis of the shells (methods run: r²SCAN) used 21 vCPU-minutes.", "Of these, the runs added for the analysis of the Fermi level (methods run: r²SCAN) used 7.7 vCPU-minutes.", "A calculation may also rest on runs that weren't added for it."]}}